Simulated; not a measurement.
{"formula": "Na2USn2S6", "space_group": "C2/m", "property": "Mössbauer parameters", "of": {"nucleus": "119Sn"}, "method": {"name": "r²SCAN+rVV10", "program": "dft", "known_error": "In our tests its isomer shifts missed 27 measured ones by 0.12 mm/s on average, and its splittings were typically a quarter off, and too large for tin(II)."}, "notes": ["The parameters are for atoms at rest. Velocities are for the γ ray of 23.87 keV. The splitting has the sign of eQVzz, for the excited level's tabulated quadrupole moment Q of −132 mb (Stone, IAEA, INDC(NDS)-0833, 2021).", "The isomer shift is against CaSnO₃ or SnO₂, from the density at the nucleus by a straight line that is fitted to the measured shifts of 27 sites. How well it ranks similar crystals hasn't been tested.", "Spin–orbit coupling is left out, which can move the gradients at and beside U and Sn. In our tests it moved some heavy elements' by next to nothing, and Bi's in Bi₂Se₃ by over half.", "The remaining notes are on the crystal's structure and ground state.", "The ground state's two gaps alone don't show whether spin–orbit coupling has inverted the bands.", "With spin–orbit coupling a gap in r²SCAN+rVV10 is usually too narrow, unless the bands are inverted, so it needn't be nearer the real one than the gap without."], "caution": "The crystal's structure or ground state is in some doubt; see the notes after the results.", "values": {"sites": {"Sn": {"isomer_shift_mm_per_s": 3.66, "quadrupole_splitting_mm_per_s": -0.33, "Vzz_1e21_V_per_m2": 4.0, "asymmetry": 0.03, "Vzz_axis": "towards a neighbouring S"}}}, "structure": {"cell": {"a": 7.143, "b": 11.965, "c": 6.797, "beta": 110.82}, "sites": [["Na", "4g", 0, 0.1764, 0], ["U", "2c", 0, 0, 0.5], ["Sn", "4h", 0, 0.3309, 0.5], ["S", "4i", 0.2176, 0, 0.2766], ["S", "8j", 0.2289, 0.1574, 0.7249]], "relaxed_in": "r²SCAN+rVV10", "starting_structure": "a calculated one from the Alexandria database"}, "ground_state": {"method": "r²SCAN+rVV10", "program": "dft", "energy_above_hull_meV_per_atom": 90, "magnetic_order": "none"}, "notes_on_the_results": {"notes": ["By Löwdin's projections, Sn's valence shell holds 1.83 s and 1.63 p electrons, of which the p orbital along the axis of Vzz holds 0.52 electrons, and the two across it 0.55 each on average. These counts move charge from anions to cations, so they compare only between sites with like neighbours, and to about 0.03 electron. In our tests an imbalance of under 0.2 electron followed the gradient poorly. In a few test crystals an s electron was worth about +3.6 mm/s of shift, and a p electron −0.4.", "The remaining notes are on the crystal's structure and ground state.", "At its size, the gap in r²SCAN+rVV10 is typically 20 to 40% too narrow, by our tests, and can be under half the real one."]}, "run_times": {"this_property": ["r²SCAN+rVV10 single point with electric field gradients (11 atoms, 160 k-points): 13 s on 16 vCPUs (Intel Xeon).", "r²SCAN+rVV10 single point (11 atoms, 160 k-points): 10 s on 16 vCPUs (AMD EPYC).", "Together these used 6.1 vCPU-minutes."]}}